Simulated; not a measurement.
{"formula": "Ba7AgGa5Se15", "space_group": "P31c", "property": "relaxed structure and formation energy", "method": {"name": "r²SCAN+rVV10", "program": "dft"}, "notes": ["A learned potential took the relaxation's first steps, and DFT finished it. No distortion of lower symmetry was looked for, except any that an order of spins or orbitals brings, so the crystal may be unstable against one.", "The hull is built from a list of measured and predicted phases of these elements, in the same method. Most of those were relaxed by a learned potential and then loosely by DFT, which in a few left the potential's cell as it was.", "In our tests the cohesive energies of 22 transition metals missed by 0.4 eV per atom on average, and a compound carries its elements' errors in proportion.", "A label such as Ba1 counts that element's sites, in the structure's order.", "Our list of phases has no other structure of this formula, so none was compared.", "r²SCAN+rVV10 puts Cu's and Ag's filled d levels too high, so such a compound's gap is typically 0.6 to 1.1 eV too narrow, and can close."], "structure": {"cell": {"a": 10.023, "c": 18.683}, "sites": [["Ag", "2b", "1/3", "2/3", -0.0012], ["Ba", "2a", 0, 0, 0.0348], ["Ba", "6c", 0.0263, 0.4244, 0.6487], ["Ba", "6c", 0.08, 0.7269, 0.84], ["Ga", "2a", 0, 0, 0.227], ["Ga", "2b", "1/3", "2/3", 0.2785], ["Ga", "6c", 0.1094, 0.4637, 0.4501], ["Se", "2a", 0, 0, 0.3566], ["Se", "2b", "1/3", "2/3", 0.1541], ["Se", "2b", "1/3", "2/3", 0.7491], ["Se", "6c", 0.0159, 0.7875, 0.675], ["Se", "6c", 0.1049, 0.4388, 0.3211], ["Se", "6c", 0.1189, 0.6899, 0.4984], ["Se", "6c", 0.1209, 0.375, 0.9927]], "relaxed_in": "r²SCAN+rVV10", "before_relaxation": {"source": "a calculated one from the Materials Project", "space_group": "P31c", "cell": {"a": 10.221, "c": 19.021}, "sites": [["Ag", "2b", "1/3", "2/3", 0], ["Ba", "2a", 0, 0, 0.0351], ["Ba", "6c", 0.0245, 0.4217, 0.6491], ["Ba", "6c", 0.0789, 0.728, 0.8395], ["Ga", "2a", 0, 0, 0.2265], ["Ga", "2b", "1/3", "2/3", 0.2796], ["Ga", "6c", 0.1098, 0.4639, 0.4501], ["Se", "2a", 0, 0, 0.3557], ["Se", "2b", "1/3", "2/3", 0.1555], ["Se", "2b", "1/3", "2/3", 0.7477], ["Se", "6c", 0.0187, 0.7909, 0.675], ["Se", "6c", 0.1049, 0.4422, 0.3215], ["Se", "6c", 0.1192, 0.6892, 0.497], ["Se", "6c", 0.1203, 0.3756, 0.9926]]}}, "values": {"formation_energy_eV_per_atom": -1.583, "energy_above_hull_meV_per_atom": 0, "cohesive_energy_eV_per_atom": 4.24, "band_gap_eV": 2.56, "gap_is_direct": true, "least_direct_gap_eV": 2.56, "density_g_per_cm3": 5.32, "volume_Å3_per_atom": 29.02, "magnetic_order": "none", "dimensions_of_bonding": 3, "is_polar": true, "nearest_neighbours_Å": {"Ga–Se": 2.32, "Ag–Se": 2.62, "Ba–Se": 3.23}, "neighbours": {"Ag": "4 Se (3 at 2.62 and 1 at 2.90 Å) [AgSe₄, with angles of 93 and 120°]", "Ba1": "10 Se (7 at 3.33 to 3.43 and 3 at 3.90 Å) and 1 Ga at 3.59 Å", "Ba2": "9 Se at 3.25 to 3.98 Å and 1 Ga at 3.78 Å", "Ba3": "8 Se at 3.23 to 3.71 Å", "Ga1 and Ga2": "4 Se at 2.32 to 2.42 Å [GaSe₄ tetrahedron, angles 105 to 114°]", "Ga3": "4 Se at 2.35 to 2.42 Å [GaSe₄ tetrahedron, angles 105 to 118°]", "Se1": "1 Ga at 2.42 Å and 4 Ba (3 at 3.23 and 1 at 3.33 Å)", "Se2 and Se7": "1 Ga at 2.32 to 2.35 Å, 1 Ag at 2.62 to 2.90 Å and 3 Ba at 3.25 to 3.41 Å", "Se3": "6 Ba (3 at 3.35 and 3 at 3.38 Å)", "Se4": "1 Ga at 2.42 Å and 5 Ba at 3.27 to 3.87 Å", "Se5 and Se6": "2 Ga at 2.38 to 2.42 Å (102 to 106° apart) and 4 Ba at 3.43 to 3.98 Å"}, "shortest_distances_of_other_pairs_Å": {"Ga–Ga": 3.72}, "lowest_mixture_of_other_formulas": [{"formula": "Ba2Ga2Se5", "space_group": "Pbca", "share_of_atoms": 0.643, "formation_energy_eV_per_atom": -1.531, "structure_is_by_analogy": true}, {"formula": "Ba5Ga2Se8", "space_group": "Cmce", "share_of_atoms": 0.268, "formation_energy_eV_per_atom": -1.884, "structure_is_from": "the Materials Project"}, {"formula": "BaAg2Se2", "space_group": "Pnma", "share_of_atoms": 0.089, "formation_energy_eV_per_atom": -1.047, "structure_is_by_analogy": true}], "energy_above_that_mixture_meV_per_atom": 0}, "notes_on_the_results": {"notes": ["Through its 4 Se, Ag shares edges with 3 Ba, and corners with 6 Ba and 4 Ga. Through its 10 Se, Ba1 shares faces with 6 Ba and 1 Ga, edges with 3 Ba and 3 Ga, and corners with 3 Ag, 3 Ba and 4 Ga. Through its 9 Se, Ba2 shares faces with 5 Ba and 1 Ga, edges with 1 Ag, 4 Ba and 2 Ga, and corners with 6 Ba and 4 Ga. Through its 8 Se, Ba3 shares faces with 3 Ba, edges with 5 Ba and 5 Ga, and corners with 1 Ag, 7 Ba and 1 Ga. Through its 4 Se, Ga1 shares a face with 1 Ba, edges with 6 Ba, and corners with 4 Ba. Through its 4 Se, Ga2 shares edges with 6 Ba, and corners with 1 Ag, 3 Ba and 3 Ga (Ga–Se–Ga 106°). Through its 4 Se, Ga3 shares a face with 1 Ba, edges with 4 Ba, and corners with 1 Ag, 4 Ba and 3 Ga (Ga–Se–Ga 102 to 106°).", "The formation energy is relative to fcc Ag, bcc Ba, α-Ga and trigonal Se.", "The relaxed crystal is itself among the listed phases, one from the Materials Project, and the Materials Project or the COD lists a sample in its space group.", "No moments survive from a start with parallel spins.", "The band gap is direct, at Γ."], "on_the_method": {"known_error": "On compounds with a large volume per atom in our tests, it missed measured formation enthalpies by 0.06 eV per atom and volumes by 1.7% on average. Its competing phases and elements may have used any of our builds. Put on one zero, their energies agreed within 0.13 meV per atom in nine of ten, but about one magnetic run in fifty ended in another state."}}, "run_times": {"relaxation_and_ground_state": ["The learned potential PET-MAD, first guess at the structure, which DFT may not use (56 atoms): 11 s on 4 vCPUs (AMD EPYC).", "r²SCAN+rVV10 single point, 2 runs (56 atoms): 41 s (32 k-points) and 45 s (12 k-points, spin-polarised) on 16 vCPUs (AMD EPYC).", "r²SCAN+rVV10 relaxation (56 atoms, 12 k-points, 7 steps): 47 s on 16 vCPUs (AMD EPYC).", "r²SCAN+rVV10 single point with band energies, 2 runs (56 atoms, 12 k-points): 35 s (bands at 3 k-points) and 77 s (bands at 18 k-points) on 16 vCPUs (AMD EPYC).", "Together these used 66 vCPU-minutes."]}}